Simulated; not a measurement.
{"formula": "RbGa2P5O16", "space_group": "Pc", "property": "spin–orbit splittings at the band edges", "method": {"name": "r²SCAN with spin–orbit coupling", "program": "dft", "known_error": "In our tests on 11 semiconductors with no atom heavier than tellurium, r²SCAN's split-off energies were typically 5% under the measured ones (in Carrier and Wei, arXiv:cond-mat/0403409), while its gaps are usually too narrow, and its spin splittings have had only one test against measurement (Sakano et al., arXiv:1205.3005)."}, "notes": ["The bands, and so the gap, were made self-consistent with spin–orbit coupling, with no atom moved.", "The remaining notes are on the crystal's structure and ground state.", "The gap in r²SCAN is typically 20 to 30% too narrow, by our tests."], "values": {"r²SCAN_gap_without_the_coupling_eV": 5.51, "r²SCAN_gap_with_the_coupling_eV": 5.51, "valence_top_at": "Γ", "conduction_bottom_at": "Γ", "valence_spin_splitting_meV": 0, "valence_spin_splitting_coefficient_α_eV_Å": "under 0.05", "conduction_spin_splitting_meV": 0, "conduction_spin_splitting_coefficient_α_eV_Å": "under 0.05"}, "structure": {"cell": {"a": 7.41, "b": 9.221, "c": 10.209, "beta": 112.09}, "sites": [["Rb", "2a", 0.0032, 0.2033, 0.0069], ["Ga", "2a", 0.0625, 0.3687, 0.6021], ["Ga", "2a", 0.6218, 0.1384, 0.2094], ["P", "2a", 0.3755, 0.137, 0.6115], ["P", "2a", 0.4241, 0.2944, 0.8686], ["P", "2a", 0.477, 0.4565, 0.2284], ["P", "2a", 0.7136, 0.126, 0.5397], ["P", "2a", 0.8771, 0.4156, 0.2693], ["O", "2a", 0.1745, 0.1976, 0.5464], ["O", "2a", 0.2058, 0.2953, 0.8058], ["O", "2a", 0.3058, 0.4788, 0.6134], ["O", "2a", 0.3817, 0.024, 0.139], ["O", "2a", 0.4736, 0.2974, 0.2569], ["O", "2a", 0.4923, 0.177, 0.5169], ["O", "2a", 0.4995, 0.2156, 0.7582], ["O", "2a", 0.5075, 0.4554, 0.8715], ["O", "2a", 0.5255, 0.2295, 0.0093], ["O", "2a", 0.6657, 0.4941, 0.198], ["O", "2a", 0.701, 0.0626, 0.3997], ["O", "2a", 0.7662, 0.0116, 0.655], ["O", "2a", 0.8342, 0.2614, 0.586], ["O", "2a", 0.8476, 0.2537, 0.2507], ["O", "2a", 0.9531, 0.4637, 0.4218], ["O", "2a", 0.9924, 0.4659, 0.1841]], "relaxed_in": "r²SCAN", "starting_structure": "a measured one from the Crystallography Open Database"}, "ground_state": {"method": "r²SCAN", "program": "dft", "energy_above_hull_meV_per_atom": 0, "magnetic_order": "none"}, "notes_on_the_results": {"notes": ["Without the coupling, neither edge is a threefold level that lies clear of the other bands, so no split-off energy is given.", "Spins at the valence edge: the band's two branches lie within 1 meV of each other. Near Γ they have no splitting that is linear in k, or one with a coefficient under 0.05 eV Å.", "Spins at the conduction edge: the band's two branches lie within 1 meV of each other. Near Γ they have no splitting that is linear in k, or one with a coefficient under 0.05 eV Å."]}, "run_times": {"this_property": ["r²SCAN+SOC single point with band energies (48 atoms, 20 k-points, with a search for the band edges over many further k-points): 5.5 min on 16 vCPUs (AMD EPYC)."]}}